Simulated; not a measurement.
{"formula": "YPtAu", "space_group": "I4mm", "property": "plasma frequency and Fermi velocity", "method": {"name": "r²SCAN", "program": "The DFT code and BoltzTraP2 26.3.1", "known_error": "In our tests on 28 metals, its plasma frequencies missed the measured ones by 13% in the median and were mostly too high, most of all in the magnets Fe and FeSn, at 1.7 and 2.6 times the measured."}, "notes": ["BoltzTraP2 interpolated the bands from 330 irreducible k-points. The sums over the Fermi surface are at 300 K, without spin–orbit coupling. The plasma frequency is Drude's, unscreened. All electrons are taken to have one mean free path λ, which isn't calculated. Correlations that make electrons heavier are left out."], "structure": {"cell": {"a": 3.668, "c": 8.955}, "sites": [["Y", "2a", 0, 0, 0], ["Pt", "2a", 0, 0, 0.3443], ["Au", "2a", 0, 0, 0.6724]], "relaxed_in": "r²SCAN", "starting_structure": "a calculated one from the Alexandria database"}, "values": {"plasma_frequency_eV": 4.2, "rms_fermi_velocity_1e5_m_per_s": 5.77, "resistivity_times_mean_free_path_1e-16_ohm_m2": 17.1, "lowest_plasma_frequency_eV": 3.69, "highest_plasma_frequency_eV": 5.06, "resistivity_times_mean_free_path_along_best_axis_1e-16_ohm_m2": 12.2, "resistivity_times_mean_free_path_along_worst_axis_1e-16_ohm_m2": 21.3}, "ground_state": {"method": "r²SCAN", "program": "dft", "energy_above_hull_meV_per_atom": 76, "magnetic_order": "none"}, "notes_on_the_results": {"notes": ["The plasma frequency is 3.69 eV in the ab plane and 5.06 along c, with a root mean square of 4.20. On their own k-mesh, these sums have 0.41 states per eV and atom at the Fermi level.", "The resistivity times λ is 21.3 × 10⁻¹⁶ Ω m² in the ab plane and 12.2 along c, with a harmonic mean of 17.1."]}, "run_times": {"this_property": ["r²SCAN single point with band energies, 3 runs (3 atoms, 864 k-points): from 8 s (bands at 117 k-points) to 30 s (bands at 320 k-points) on 4 vCPUs (Intel Xeon), summing to 52 s.", "BoltzTraP2, band interpolation and Boltzmann transport, 2 runs (3 atoms, 2 bands): 5 s (117 irreducible k-points) and 5 s (330 irreducible k-points) on 4 vCPUs (AMD EPYC).", "Together these used 4.1 vCPU-minutes."]}}